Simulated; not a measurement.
{"formula": "Cs2LiCaCl5", "space_group": "Cmc2_1", "property": "orbital make-up of the electronic states", "method": {"name": "r²SCAN+rVV10, with Löwdin's projections of the states", "program": "our DFT code", "known_error": "In our tests on 61 crystals, our DFT code and VASP agreed within 0.05 eV on a centre and 1 point on a share nine times in ten, but another choice of orbitals often changes a share by 10 to 60% of itself, and typically moves a centre by 0.1 eV, or by 0.3 for an early metal's d and 0.7 for a metal's p."}, "notes": ["Our DFT code projects the states on free atoms' orbitals, made orthogonal by Löwdin's method, and our own script averages over energy, so counts and shares are approximate.", "A shell's centre is the mean energy of the middle 80% of its filled states, over all its element's atoms, and its marks are the means around their 10% and 90% points. Its count includes its share of the bonds, so a formally empty shell has one too.", "Energies are from the valence-band top, and states are counted down to −17 eV. A shell may have gaps between its marks, so its centre is a mean and needn't be a level. Weight in a distant band can pull a mark far out, and the centre too.", "The shares of the highest filled and the lowest empty state are means over any states that are degenerate with them. Those within 0.3 eV can differ, since a flatter band nearby can outweigh that state.", "The empty d shell of Ca is projected on for the shares, and not for the counts.", "The empty d shell of Cs isn't projected on, so the other atoms' shares take in part of that weight.", "The d shell of Ca is wide enough to take in part of the neighbours' states, so its weight in the filled states can be too high.", "These states are calculated without spin–orbit coupling, which would split Cs 5p.", "The remaining notes are on the crystal's structure and ground state.", "The gap of a halide in r²SCAN+rVV10 is typically 25 to 35% too narrow, by our tests."], "caution": "Some of these results are doubtful; see the notes after them.", "structure": {"cell": {"a": 4.216, "b": 19.568, "c": 13.572}, "sites": [["Cs", "4a", 0, 0.1074, 0], ["Cs", "4a", 0, 0.1276, 0.3781], ["Li", "4a", 0, 0.436, 0.235], ["Ca", "4a", 0, 0.2078, 0.6694], ["Cl", "4a", 0, 0.0679, 0.6478], ["Cl", "4a", 0, 0.2845, 0.0384], ["Cl", "4a", 0, 0.3138, 0.301], ["Cl", "4a", 0, 0.3425, 0.6861], ["Cl", "4a", 0, 0.4956, 0.378]], "relaxed_in": "r²SCAN+rVV10", "starting_structure": "a calculated one from the Alexandria database"}, "values": {"filled_shells": {"Cs 5p": {"electrons_per_atom": 6.0, "centre_eV": -5.86, "lower_mark_eV": -6.1, "upper_mark_eV": -5.4}, "Cl 3p": {"electrons_per_atom": 5.8, "centre_eV": -1.06, "lower_mark_eV": -2.0, "upper_mark_eV": -0.3}}, "shares_within_0.3_eV_of_the_valence_band_top_percent": {"Cl 3p": 95, "the rest": 4}, "shares_within_0.3_eV_of_the_conduction_band_bottom_percent": {"Ca 3d": 57, "Cl 3p": 2, "the rest": 41}, "shares_of_the_highest_filled_state_percent": {"Cl 3p": 98, "the rest": 2}, "shares_of_the_lowest_empty_state_percent": {"Ca 3d": 61, "Cl 3p": 1, "the rest": 38}}, "ground_state": {"method": "r²SCAN+rVV10", "program": "our DFT code", "energy_above_hull_meV_per_atom": 40, "magnetic_order": "none"}, "notes_on_the_results": {"notes": ["The highest energy at which Cs 5p holds most of the states is −5.44 eV, and the next band begins 3.10 eV above that.", "The rest of the states lies in shells that aren't named, such as most elements' outer s, or in no orbital, as between the atoms. At the conduction-band bottom it is so large that the named shells are a poor description. Most metals' empty p shells aren't projected on, so their neighbours' counts and shares take in part of that weight."]}, "run_times": {"this_property": ["Our DFT code, r²SCAN+rVV10 single point with density of states, 2 runs (18 atoms, 108 k-points, 784-point k-mesh for the density of states): 2.4 to 3.7 min each on 16 vCPUs (Intel Xeon).", "Of these, the runs added for the analysis of the shells (methods run: r²SCAN+rVV10) used 60 vCPU-minutes.", "Of these, the runs added for the analysis of the band edges (methods run: r²SCAN+rVV10) used 38 vCPU-minutes.", "A calculation may also rest on runs that weren't added for it."]}}